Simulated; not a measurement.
{"formula": "KC3O4N3", "space_group": "C2/m", "property": "band gap", "method": {"name": "HSE06, without phonons or spin–orbit coupling, but for the values that name the coupling", "program": "dft", "known_error": "In our tests on 150 semiconductors to which it gave 1 to 4 eV, HSE06 missed the measured gap by 0.3 eV on average, and was up to about 1 eV too narrow in ionic ones."}, "notes": ["HSE06's band edges were sought on its k-mesh, at points where the ground state's bands lie at or near their edges, and where its own levels pointed to a narrower gap. So a place that symmetry doesn't fix is usually taken from those bands, and is only rough.", "Coordinates of k are in the reciprocal axes of the conventional cell."], "values": {"band_gap_eV": 1.61, "gap_type": "indirect", "valence_top_at": "zone-boundary point k = (1, 0, −0.5)", "conduction_bottom_at": "zone-boundary point k = (1, 0, 0)", "least_direct_gap_eV": 1.91, "least_direct_gap_at": "near k = (1.14, 0, −0.34)", "band_gap_with_spin_orbit_eV": 1.61}, "structure": {"cell": {"a": 11.751, "b": 9.658, "c": 5.267, "beta": 112.05}, "sites": [["K", "4i", 0.1654, 0, 0.3703], ["C", "4g", 0, 0.4262, 0], ["C", "8j", 0.081, 0.3893, 0.8661], ["O", "8j", 0.0534, 0.1553, 0.8117], ["O", "8j", 0.1917, 0.2518, 0.6901], ["N", "4i", 0.3708, 0, 0.2082], ["N", "8j", 0.1105, 0.2586, 0.7871]], "relaxed_in": "r²SCAN", "starting_structure": "a measured one from the Crystallography Open Database"}, "ground_state": {"method": "r²SCAN", "program": "dft", "energy_above_hull_meV_per_atom": 700, "band_gap_eV": 1.11, "magnetic_order": "none"}, "notes_on_the_results": {"notes": ["Spin–orbit coupling doesn't change the gap in r²SCAN on this structure, and so is taken not to change HSE06's."]}, "run_times": {"this_property": ["HSE06 single point with band energies (22 atoms, 75 k-points, bands at 6 k-points): 40 s on 16 vCPUs (AMD EPYC).", "r²SCAN+SOC single point with band energies (22 atoms, 36 k-points, with a search for the band edges over many further k-points): 14 s on 16 vCPUs (AMD EPYC).", "Together these used 14 vCPU-minutes.", "Of these, the runs added for a study of the band edges with spin–orbit coupling (methods run: r²SCAN+SOC) used 3.7 vCPU-minutes.", "A calculation may also rest on runs that weren't added for it."]}}